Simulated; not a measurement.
{"formula": "Ba4GeN4", "space_group": "P-1", "property": "band gap", "method": {"name": "HSE06, without phonons or spin–orbit coupling, but for the values that name the coupling", "program": "dft", "known_error": "In our tests on 150 semiconductors to which it gave 1 to 4 eV, HSE06 missed the measured gap by 0.3 eV on average, and was up to about 1 eV too narrow in ionic ones."}, "notes": ["Coordinates of k are in the reciprocal axes of the conventional cell."], "values": {"band_gap_eV": 2.11, "gap_type": "indirect, but nearly direct", "valence_top_at": "zone-boundary point k = (0.5, 0.5, 0.5)", "conduction_bottom_at": "Γ", "least_direct_gap_eV": 2.12, "least_direct_gap_at": "zone-boundary point k = (0.5, 0.5, 0.5)", "band_gap_with_spin_orbit_eV": 2.11}, "structure": {"cell": {"a": 6.911, "b": 6.92, "c": 9.091, "alpha": 83.85, "beta": 74.11, "gamma": 63.63}, "sites": [["Ba", "2i", 0.0199, 0.2275, 0.0572], ["Ba", "2i", 0.1118, 0.3318, 0.633], ["Ba", "2i", 0.2702, 0.7974, 0.5438], ["Ba", "2i", 0.4233, 0.7399, 0.1312], ["Ge", "2i", 0.3626, 0.2669, 0.2447], ["N", "2i", 0.1441, 0.1651, 0.3477], ["N", "2i", 0.2312, 0.4601, 0.0888], ["N", "2i", 0.3434, 0.9515, 0.835], ["N", "2i", 0.3446, 0.4717, 0.3812]], "relaxed_in": "r²SCAN", "starting_structure": "a calculated one from the Materials Project"}, "ground_state": {"method": "r²SCAN", "program": "dft", "energy_above_hull_meV_per_atom": 44, "band_gap_eV": 1.5, "magnetic_order": "none"}, "notes_on_the_results": {"notes": ["Spin–orbit coupling doesn't change the gap in r²SCAN on this structure, and so is taken not to change HSE06's."]}, "run_times": {"this_property": ["HSE06 single point with band energies (18 atoms, 40 k-points, bands at 7 k-points): 23 s on 32 vCPUs (AMD EPYC).", "r²SCAN+SOC single point with band energies (18 atoms, 32 k-points, with a search for the band edges over many further k-points): 21 s on 16 vCPUs (AMD EPYC).", "Together these used 18 vCPU-minutes.", "Of these, the runs added for a study of the band edges with spin–orbit coupling (methods run: r²SCAN+SOC) used 5.6 vCPU-minutes.", "A calculation may also rest on runs that weren't added for it."]}}